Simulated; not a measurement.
{"step": "CH2N* → CH2* + N*", "face": "RhAl(110)", "about": "Part of a network of reactions for the thermal atomic layer deposition of RhAl on itself. The slab was cut from the crystal at rev-vdW-DF2's lattice (a = 2.990 Å), and is 6.4 Å thick, with its lowest 50% of atoms held and Al and Rh outermost. In rev-vdW-DF2 it had the lowest surface energy of 8 endings of 5 low-index faces that aren't polar, each in its smallest cell, at chemical potentials midway between those of the film's equilibria with its two neighbouring solids. In rev-vdW-DF2's tests of this slab with Cl, CO and an adatom, a finer k-mesh than the energies' moved an energy of adsorption by up to 0.04 eV (2.3%), a wider cell (where the site was the same) by 0.009 eV (0.5%), and more held layers by 0.06 eV (3.7%), where the percentages are of those energies' mean size.", "method": "Plane-wave PAW DFT in our DFT code. rev-vdW-DF2 made the structures and vibrations, from starts that learned potentials proposed, and r²SCAN+rVV10, optB88-vdW and RPBE are single points on those structures. optB88-vdW is close kin to rev-vdW-DF2, so their agreement shows little, and RPBE has no dispersion, so it binds large fragments too weakly. A star marks what is adsorbed. Each fragment is alone in its cell on a clean face, where a film that grows is crowded and rough. Energies are electronic, with no zero-point energy unless they say so. The slab is Al32Rh32, with its lowest 32 atoms held, in a cell of 1.01 nm² by 22.5 Å, with a dipole correction. Its k-mesh is 2×2 shifted for structures and 3×3 for energies, which are extrapolated from a Gaussian smearing of 0.2 eV. Each energy had a search for lower electronic states. rev-vdW-DF2's also tested for a magnet, and the other methods have spin only where it found one. Wavenumbers are with the slab held still, so by the reduced mass the stretch of a bond to one of its atoms is too low, by up to about half where that atom is much the lighter. Reactants and products are each at their lowest found, and apart, from runs that aren't among those timed here. Atoms count as bonded within 1.22 times the sum of their covalent radii plus 0.1 Å, and hollows of different stacking aren't told apart.", "search": "The learned potential PET-MAD began 18 scans and 40 guesses with the bonds half made, and refined the lowest, which it also tried at 24 other places. Another learned potential climbed from 32 copies of the lowest tops. DFT tried 4 of the lowest paths, and a lower one may exist. Moves between sites and conformers are taken to be faster than the step. One calculator jumped between all these structures, which is the likely cause of any warning on its trajectory's energy.", "known_errors": ["Against 15 barriers of small molecules on Ru, Rh, Ir and NiAl, derived from measurements (three are those of functionals that match molecular beams, one of them RPBE), the mean absolute error was 0.41 eV (46% of the mean size) in rev-vdW-DF2, 0.50 (55%) in r²SCAN+rVV10, 0.35 (39%) in optB88-vdW and 0.16 (18%) in RPBE. On average rev-vdW-DF2 put the 7 from the gas 0.56 eV (77%) too low, the 5 splittings on the surface 0.29 eV (31%) too low and the 3 recombinations 0.28 eV (22%) too high. In rev-vdW-DF2, 29 differences between them of over 0.2 eV (0.87 on average) were 58% off, and 86% had the right sign. So rev-vdW-DF2 missed our pass mark (0.2 eV and 25%, with differences under 50% off and 85% right in sign). RPBE met it. Trends between faces are barely tested. No measured case had a halogen, a precursor or a large ligand, or was on Mo or a silicide.", "A random 162 steps were searched again on PET-MAD alone, about three times as hard and from another seed. In rev-vdW-DF2 its top was over 0.1 eV lower (about 14% of a typical barrier) in 24, and that much higher in 11. Only 10 of the lower ones were converged saddles that lead to the products, and those were at most 0.5 eV lower.", "As a test of the program alone, VASP made r²SCAN+rVV10 single points on the same structures for 1099 steps of smaller fragments without spin. Its barriers differed from our DFT code's by a mean 0.004 eV (0.6% of their mean size), and by at most 0.03."], "outcome": "The top is a saddle that was converged on DFT's forces, with a negative curvature along its mode. DFT relaxations from its two sides gave the structures before and after it. Those could stop at 0.05 eV/Å, so either may be a shelf and no true minimum.", "top_above_the_reactants_eV": {"rev-vdW-DF2": 2.19, "r²SCAN+rVV10": 2.29, "optB88-vdW": 2.13, "RPBE": 2.2, "range": "0.16 eV, 7% of their mean size (0.16 eV without RPBE)"}, "reaction_energy_eV": {"rev-vdW-DF2": 1.01, "r²SCAN+rVV10": 0.96, "optB88-vdW": 0.97, "RPBE": 1.12, "range": "0.16 eV, 16% of their mean size (0.05 eV without RPBE)", "signs": "agree"}, "rates": {"about": "By transition-state theory, at kT/h over the highest in free energy of the top and the two sides, with no tunnelling, diffusion or count of equivalent paths. Where two fragments meet, a constant is per site, and is to be multiplied by both coverages. The adsorbate's atoms vibrate harmonically on a rigid slab, with imaginary modes and those under 50 cm⁻¹ raised to that, which understates the entropy of what is loosely bound.", "°C": [200, 300, 400], "forward": {"rev-vdW-DF2_zero_point_change_to_the_top_eV": -0.11, "rev-vdW-DF2_prefactor_over_the_top_at_300_°C_per_s": "1.4e+13", "log10_rate_constant_per_s": {"rev-vdW-DF2": [-9.1, -5.2, -2.4], "r²SCAN+rVV10": [-10.2, -6.1, -3.1], "optB88-vdW": [-8.5, -4.6, -1.9], "RPBE": [-9.2, -5.3, -2.5], "range": [1.7, 1.5, 1.2], "range_without_RPBE": [1.7, 1.5, 1.2]}}, "backward": {"rev-vdW-DF2_zero_point_change_to_the_top_eV": 0.0, "rev-vdW-DF2_prefactor_over_the_top_at_300_°C_per_s": "9.1e+12", "log10_rate_constant_per_s": {"rev-vdW-DF2": [0.3, 2.5, 4.1], "r²SCAN+rVV10": [-1.3, 1.3, 3.0], "optB88-vdW": [0.5, 2.7, 4.3], "RPBE": [1.3, 3.4, 4.8], "range": [2.6, 2.1, 1.8], "range_without_RPBE": [1.8, 1.4, 1.3]}}}, "in_rev-vdW-DF2": {"apart": {"CH2N*": "C to 1 Rh; N to 1 Al and 2 Rh", "CH2*": "C to 1 Al and 2 Rh", "N*": "N to 2 Al and 2 Rh"}, "along_the_path": {"before": {"eV_against_the_top_on_the_structures_mesh": -2.24, "parting_C1–N4_Å": 1.36, "bonded": "C to 1 Rh; N to 2 Al and 1 Rh"}, "top": {"eV_against_the_top_on_the_structures_mesh": 0.0, "parting_C1–N4_Å": 2.21, "bonded": "C to 1 Al and 1 Rh; N to 2 Al and 1 Rh"}, "after": {"eV_against_the_top_on_the_structures_mesh": -1.01, "parting_C1–N4_Å": 3.39, "bonded": "C to 2 Al and 1 Rh; N to 2 Al and 2 Rh"}}, "at_the_top": {"bonds_to_the_slab_Å": {"C1–Rh(s)": [2.03], "C1–Al(s)": [2.42], "N4–Al(s)": [1.85, 1.9], "N4–Rh(s)": [2.14]}, "own_bonds_Å": {"C1–H2": 1.09, "C1–H3": 1.1}, "bader_charge_e": -1.72, "bader_charges_e": {"C1": -0.26, "H2": 0.06, "H3": 0.05, "N4": -1.58}, "work_function_eV": {"clean": 5.05, "with_it": 4.84}, "d_band_centre_of_the_bonded_atoms_when_clean_eV": -1.61, "largest_move_of_a_slab_atom_Å": 0.23, "wavenumbers_cm-1": "285i 130 221 369 485 545 608 667 874 1359 2968 3072", "structure_Å": "C1 0.00 0.00 1.70; H2 0.91 0.12 2.29; H3 -0.89 0.22 2.31; N4 0.14 2.09 0.99; Al(s) -1.14 1.24 -0.04; Rh(s) -0.02 -1.10 -0.02; Al(s) 0.75 3.69 0.18; Rh(s) 1.67 1.21 -0.22"}}, "run_times": ["a search for a fragment's poses with the learned potential PET-MAD (68 atoms): 100 s on 16 vCPUs (AMD EPYC).", "a search for a step's saddles with the learned potential PET-MAD (68 atoms): 552 s on 16 vCPUs (AMD EPYC).", "rev-vdW-DF2 search for a saddle and its ends in our DFT code, with the learned potential PET-MAD choosing the steps, 2 runs (68 atoms): 340 to 996 s each on 16 vCPUs (AMD EPYC, Intel Xeon).", "rev-vdW-DF2 relaxation of a slab in our DFT code (64 atoms): 21 s on 16 vCPUs (AMD EPYC).", "rev-vdW-DF2 single point on a slab in our DFT code, with a search for lower electronic states, 3 runs (64 to 68 atoms): 12 to 445 s each on 16 vCPUs (AMD EPYC, Intel Xeon).", "r²SCAN+rVV10 single point on a slab in our DFT code, with a search for lower electronic states, 2 runs (64 to 68 atoms): 55 to 168 s each on 16 vCPUs (AMD EPYC, Intel Xeon).", "optB88-vdW single point on a slab in our DFT code, with a search for lower electronic states, 2 runs (64 to 68 atoms): 19 to 33 s each on 16 vCPUs (AMD EPYC).", "RPBE single point on a slab in our DFT code, with a search for lower electronic states, 2 runs (64 to 68 atoms): 16 to 50 s each on 16 vCPUs (AMD EPYC, Intel Xeon).", "searches for saddles and their ends with a learned potential, and not DFT (68 atoms): 14 s on one shared H100.", "rev-vdW-DF2 force constants of an adsorbate by finite differences in our DFT code (68 atoms): 753 s on 16 vCPUs (Intel Xeon)."]}